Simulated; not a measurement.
{"property": "hyperfine couplings of a paramagnetic defect, as ESR and ENDOR would see them", "host": "wurtzite GaN", "formula": "GaN", "defect": "B on a site of Ga next to Mg on a site of Ga", "symbol": "B_Ga–Mg_Ga", "charge": 0, "spin_S": "1/2", "method": "Every coupling is calculated by DFT, and not measured, in the plane-wave PAW program VASP 6.6.1 (a patched build), with the tensors as in Szász, Hornos, Marsman and Gali (Phys. Rev. B 88, 075202). Each is under its method's name: the screened hybrid HSE06; DD-PBE0, an unscreened hybrid with a share of 1/ε∞ = 0.184 of exact exchange (with ε∞ from r²SCAN in our DFT code); the meta-GGA r²SCAN; or the GGA PBEsol. With less exact exchange a trapped carrier tends to spread further. The cell has 156 sites, on r²SCAN's lattice from our DFT code, with the Γ point alone, a cutoff of 405 eV and the PAW files B, Ga_d_GW, Mg_pv and N. The starting structure and the spin came from an earlier search over sites, shapes and spins, in r²SCAN and HSE06 in our DFT code. HSE06 relaxed it at that spin, aiming at forces under 0.05 eV/Å. Each method was then made self-consistent at that one structure and spin, from HSE06's orbitals. To show the one k-point's error, which is probably smaller in the hybrids, PBEsol was also run on a 2×2×2 Monkhorst–Pack mesh. The contact term includes VASP's perturbative term for the core's polarisation at B and N, which VASP finds with a GGA's potential in every method. It leaves out the frozen core's polarisation at Ga and Mg. The calculation is scalar-relativistic, with no spin–orbit coupling, and so has no g shift and no orbital term. It has no vibrations either. Nuclear spins, moments and abundances are from EasySpin's table, after Stone (IAEA INDC(NDS)-0658 and 0650).", "lab_check": "For nuclei other than transition-metal guests' own, the method passed its check against 73 measured couplings of 45 centres: HSE06's median error in a coupling's size was 7%, with 65 within 30%. DD-PBE0's was 7%, r²SCAN's 10% and PBEsol's 19%. HSE06's median error in 16 measured quadrupole couplings' sizes was 8%, and 58 of 71 centres had the point group of their source's model. Signs weren't checked, and many of the measured values were read from abstracts or from others' tables. Another 8 measured centres have no finished calculation.", "known_error": "In tests in HSE06 on a few centres, the largest coupling of the atom with the most spin changed by up to 7% in a cell twice as large (5 centres, in SiC, AlN, Si₃N₄ and HfO₂), by up to 3% with a higher cutoff and finer grids (9 centres), and by under 1% when relaxed further (10). In the first two of those tests, weaker couplings changed by up to 11% and 6%. All of those were at the Γ point. For five more centres in smaller cells of InGaZnO₄, In₂O₃ and ZnO, three of them at a mean-value point, the higher cutoff and finer grids changed none by over 4%. In narrower gaps the spin reaches further, and the errors are larger: for Se⁺ in Si, in PBEsol, 512 sites on a mesh changed the nearest Si's coupling by about 20%, and a weaker one by over a factor of two. Each PAW file was tested on a few small radicals or free ions, against all-electron X2C in PySCF in the same functional, with the coupling's operator by our own code. Each isotope below has VASP's error in a for the worst test with s-like spin, and for the worst with pure p or d spin, whose a comes from polarisation alone, where there was such a test. Those errors are percentages of the all-electron HSE06 value, and a positive one lies on the side away from zero. With p or d spin, much of r²SCAN's and PBEsol's difference from HSE06 in a is this error in the core's treatment, so b and the atoms' spins compare the functionals more fairly. The field gradients weren't tested in that way. Quadrupole couplings of B, Zn, Ga, Ge and In may be somewhat off. Searching 61 defects again, with three times the random moves, found a lower state at 7 of their 183 stable charges (4%).", "definitions": "Couplings are for H = S·A·I, with the state's whole spin S, and include the sign of the isotope's magnetic moment. The isotropic part a is the contact term. The axial part b is half of the dipolar principal value of largest size, so an axial tensor has a + 2b along its axis and a − b across it. At g = 2, 28.0 MHz splits a line by 1 mT. Vzz is the electric field gradient's principal value of largest size, and η is |Vxx − Vyy|/|Vzz|. In the methods other than HSE06, b and Vzz are from the principal values whose axes lie nearest to HSE06's. An atom's spin is the net spin, in electrons, of all the space that is nearer to it than to any other atom, so a vacancy's is shared among its neighbours. The parts by angular momentum are those within its PAW sphere, which misses much of a diffuse orbital and can take in some of a neighbour's. Places are in Å from the defect's middle. They and the axes are in the Cartesian frame of the primitive cell below. A small v is a vacancy.", "structure_in_HSE06": {"in_words": "One B lies 0.55 Å from a 4-fold site of Ga, with 3 N at 1.48 to 1.55 Å. One Mg lies on a 4-fold site of Ga, with 4 N at 2.03 to 2.13 Å. Those two atoms are 3.18 Å apart.", "atoms_as_element_x_y_z_spin": ["B -1.01 -1.22 0.08 0.00", "Mg 1.01 1.22 -0.08 0.00", "N -0.70 0.06 -0.60 0.01", "N -1.96 -2.22 -0.58 0.01", "N -0.65 -1.41 1.58 0.01", "N 2.72 0.34 -0.74 0.00", "N 1.04 1.31 1.95 0.00", "N 1.04 3.18 -0.73 0.00", "N 1.29 -2.51 -0.81 0.83"]}, "spin_on_all_atoms_by_element": {"HSE06": {"B": 0.0, "Ga": -0.01, "Mg": 0.0, "N": 1.01}, "DD-PBE0": {"B": 0.0, "Ga": -0.01, "Mg": 0.0, "N": 1.01}, "r²SCAN": {"B": 0.0, "Ga": -0.02, "Mg": 0.0, "N": 1.02}, "PBEsol": {"B": 0.0, "Ga": 0.0, "Mg": 0.0, "N": 1.0}, "PBEsol on the mesh": {"B": 0.0, "Ga": 0.01, "Mg": 0.0, "N": 0.99}}, "isotopes": {"¹¹B": {"I": "3/2", "γ/2π_MHz/T": 13.663, "Q_barn": 0.04059, "natural_abundance_percent": 80.1, "tests_on_radicals": {"with s-like spin": {"all_electron_a_in_HSE06_MHz": 375, "VASP's_error_percent": {"HSE06": 1, "r²SCAN": 2, "PBEsol": 4}}, "with pure p spin": {"all_electron_a_in_HSE06_MHz": -22.0, "VASP's_error_percent": {"HSE06": 99, "r²SCAN": -81, "PBEsol": 5}}, "VASP's_error_in_b_in_HSE06_percent": 2}}, "²⁵Mg": {"I": "5/2", "γ/2π_MHz/T": -2.608, "Q_barn": 0.199, "natural_abundance_percent": 10.0, "tests_on_radicals": {"with s-like spin": {"all_electron_a_in_HSE06_MHz": -177, "VASP's_error_percent": {"HSE06": 0, "r²SCAN": -6, "PBEsol": 0}}, "VASP's_error_in_b_in_HSE06_percent": 1}}, "¹⁴N": {"I": "1", "γ/2π_MHz/T": 3.078, "Q_barn": 0.02044, "natural_abundance_percent": 99.632, "tests_on_radicals": {"with s-like spin": {"all_electron_a_in_HSE06_MHz": 127, "VASP's_error_percent": {"HSE06": 2, "r²SCAN": 13, "PBEsol": 5}}, "with pure p spin": {"all_electron_a_in_HSE06_MHz": 26.2, "VASP's_error_percent": {"HSE06": 6, "r²SCAN": 67, "PBEsol": 22}}, "VASP's_error_in_b_in_HSE06_percent": 3}}, "⁶⁹Ga": {"I": "3/2", "γ/2π_MHz/T": 10.248, "Q_barn": 0.171, "natural_abundance_percent": 60.108, "tests_on_radicals": {"with s-like spin": {"all_electron_a_in_HSE06_MHz": 1783, "VASP's_error_percent": {"HSE06": -1, "r²SCAN": -3, "PBEsol": 0}}, "with pure p spin": {"all_electron_a_in_HSE06_MHz": -310, "VASP's_error_percent": {"HSE06": 22, "r²SCAN": 31, "PBEsol": 5}}, "VASP's_error_in_b_in_HSE06_percent": -2}}}, "about_the_shells": "No symmetry was imposed on the runs. The approximate point group has those of the crystal's operations that keep the nearby atoms within 0.07 Å (0.2 Å in a flexible network, if its bonds match), and the main spins and their couplings within 15%, in HSE06 or on a mesh if one was run. Spins and tensors are averaged over it, since the supercell and its k-point often have less symmetry than the defect. Where they split like nuclei by more than that, the group found is too low. A shell is the nuclei of one element that lie about as far from the defect's middle and whose principal values match within about 5% of the largest, by symmetry or by chance. Its values are their mean, and its place, neighbours and axis are those of one of them. Only the defect's own atoms, those with the most spin and the most strongly coupled are given, and none that lies nearly as close to the defect's image in the next cell. The values are for one frozen structure, whose spin can be gathered on fewer atoms than ESR finds. A real centre that hops or tunnels between like distortions shows their average, and one on another of the host's sites may differ.", "approximate_point_group": "C1", "shells": [{"nucleus": "¹¹B", "count": 1, "role": "the defect's own", "place_Å": "-1.01 -1.22 0.08", "from_the_nearest_atom_with_the_most_spin_Å": 2.79, "neighbours": "3 N at 1.48 to 1.55 Å", "spin_on_each_atom": {"HSE06": 0.0, "DD-PBE0": -0.001, "r²SCAN": -0.003, "PBEsol": 0.0, "PBEsol on the mesh": 0.001}, "spin_in_its_sphere_in_HSE06": {"p": -0.005}, "isotropic_a_MHz": {"HSE06": -0.68, "DD-PBE0": -0.48, "r²SCAN": -0.95, "PBEsol": 0.4, "PBEsol on the mesh": 0.4}, "core's_part_of_a_in_HSE06_MHz": 0.81, "axial_b_MHz": {"HSE06": 0.67, "DD-PBE0": 0.61, "r²SCAN": 0.48, "PBEsol": 0.46, "PBEsol on the mesh": 0.52}, "principal_values_in_HSE06_MHz": [-1.38, -1.31, 0.65], "axis_of_b_in_HSE06": "0.83 -0.46 -0.31", "quadrupole_coupling_eQVzz/h_MHz": {"HSE06": 3.63, "DD-PBE0": 3.58, "r²SCAN": 3.59, "PBEsol": 3.34, "PBEsol on the mesh": 3.35}, "η_in_HSE06": 0.2}, {"nucleus": "²⁵Mg", "count": 1, "role": "the defect's own", "place_Å": "1.01 1.22 -0.08", "from_the_nearest_atom_with_the_most_spin_Å": 3.81, "neighbours": "4 N at 2.03 to 2.13 Å", "spin_on_each_atom": {"HSE06": 0.0, "DD-PBE0": 0.0, "r²SCAN": 0.0, "PBEsol": 0.0, "PBEsol on the mesh": 0.0}, "isotropic_a_MHz": {"HSE06": 0.0, "DD-PBE0": 0.01, "r²SCAN": 0.02, "PBEsol": 0.23, "PBEsol on the mesh": 0.21}, "axial_b_MHz": {"HSE06": -0.08, "DD-PBE0": -0.07, "r²SCAN": -0.07, "PBEsol": -0.07, "PBEsol on the mesh": -0.06}, "principal_values_in_HSE06_MHz": [-0.15, 0.08, 0.07], "axis_of_b_in_HSE06": "-0.02 0.98 0.18", "quadrupole_coupling_eQVzz/h_MHz": {"HSE06": 4.76, "DD-PBE0": 4.72, "r²SCAN": 4.7, "PBEsol": 4.46, "PBEsol on the mesh": 4.47}, "η_in_HSE06": 0.47}, {"nucleus": "¹⁴N", "count": 1, "role": "the one with the most spin in HSE06", "place_Å": "1.29 -2.51 -0.81", "neighbours": "3 Ga at 1.93 to 1.94 Å", "spin_on_each_atom": {"HSE06": 0.833, "DD-PBE0": 0.808, "r²SCAN": 0.786, "PBEsol": 0.619, "PBEsol on the mesh": 0.649}, "spin_in_its_sphere_in_HSE06": {"s": 0.022, "p": 0.532}, "isotropic_a_MHz": {"HSE06": 31.8, "DD-PBE0": 28.9, "r²SCAN": 55.3, "PBEsol": 19.5, "PBEsol on the mesh": 20.3}, "core's_part_of_a_in_HSE06_MHz": -38.6, "axial_b_MHz": {"HSE06": 37.9, "DD-PBE0": 37.1, "r²SCAN": 36.5, "PBEsol": 28.1, "PBEsol on the mesh": 29.5}, "principal_values_in_HSE06_MHz": [108, -6.13, -6.06], "axis_of_b_in_HSE06": "0.81 -0.49 -0.32", "quadrupole_coupling_eQVzz/h_MHz": {"HSE06": 4.55, "DD-PBE0": 4.38, "r²SCAN": 4.13, "PBEsol": 2.78, "PBEsol on the mesh": 3.05}, "η_in_HSE06": 0.05}, {"nucleus": "⁶⁹Ga", "count": 1, "place_Å": "1.06 -4.28 -0.07", "from_the_nearest_atom_with_the_most_spin_Å": 1.93, "neighbours": "4 N at 1.92 to 1.94 Å", "spin_on_each_atom": {"HSE06": -0.004, "DD-PBE0": -0.004, "r²SCAN": -0.006, "PBEsol": -0.001, "PBEsol on the mesh": -0.001}, "spin_in_its_sphere_in_HSE06": {"s": -0.006, "p": -0.011, "d": 0.01}, "isotropic_a_MHz": {"HSE06": -105, "DD-PBE0": -101, "r²SCAN": -108, "PBEsol": -84.0, "PBEsol on the mesh": -85.9}, "axial_b_MHz": {"HSE06": -0.93, "DD-PBE0": -1.15, "r²SCAN": -0.82, "PBEsol": -1.85, "PBEsol on the mesh": -1.85}, "principal_values_in_HSE06_MHz": [-107, -104, -104], "axis_of_b_in_HSE06": "0.50 0.25 0.83", "quadrupole_coupling_eQVzz/h_MHz": {"HSE06": 11.2, "DD-PBE0": 11.0, "r²SCAN": 10.5, "PBEsol": 9.61, "PBEsol on the mesh": 9.88}, "η_in_HSE06": 0.57}, {"nucleus": "⁶⁹Ga", "count": 1, "place_Å": "1.08 -2.39 -2.74", "from_the_nearest_atom_with_the_most_spin_Å": 1.94, "neighbours": "4 N at 1.92 to 1.94 Å", "spin_on_each_atom": {"HSE06": -0.003, "DD-PBE0": -0.002, "r²SCAN": -0.004, "PBEsol": 0.001, "PBEsol on the mesh": 0.001}, "spin_in_its_sphere_in_HSE06": {"s": -0.005, "p": -0.01, "d": 0.01}, "isotropic_a_MHz": {"HSE06": -95.3, "DD-PBE0": -91.9, "r²SCAN": -99.8, "PBEsol": -77.1, "PBEsol on the mesh": -78.8}, "axial_b_MHz": {"HSE06": 3.24, "DD-PBE0": 3.22, "r²SCAN": 3.09, "PBEsol": 3.15, "PBEsol on the mesh": 3.2}, "principal_values_in_HSE06_MHz": [-100, -96.7, -88.8], "axis_of_b_in_HSE06": "0.70 -0.40 0.59", "quadrupole_coupling_eQVzz/h_MHz": {"HSE06": 12.6, "DD-PBE0": 12.1, "r²SCAN": 11.2, "PBEsol": 8.84, "PBEsol on the mesh": 9.4}, "η_in_HSE06": 0.19}, {"nucleus": "⁶⁹Ga", "count": 1, "place_Å": "2.72 -1.42 -0.08", "from_the_nearest_atom_with_the_most_spin_Å": 1.94, "neighbours": "4 N at 1.88 to 1.95 Å", "spin_on_each_atom": {"HSE06": -0.005, "DD-PBE0": -0.004, "r²SCAN": -0.006, "PBEsol": -0.001, "PBEsol on the mesh": -0.001}, "spin_in_its_sphere_in_HSE06": {"s": -0.005, "p": -0.011, "d": 0.009}, "isotropic_a_MHz": {"HSE06": -94.1, "DD-PBE0": -91.0, "r²SCAN": -97.8, "PBEsol": -78.0, "PBEsol on the mesh": -79.6}, "axial_b_MHz": {"HSE06": 0.73, "DD-PBE0": 1.06, "r²SCAN": 1.5, "PBEsol": 2.77, "PBEsol on the mesh": 2.61}, "principal_values_in_HSE06_MHz": [-95.3, -94.4, -92.6], "axis_of_b_in_HSE06": "0.87 -0.39 -0.30", "quadrupole_coupling_eQVzz/h_MHz": {"HSE06": -19.5, "DD-PBE0": -19.3, "r²SCAN": -18.7, "PBEsol": -17.7, "PBEsol on the mesh": -18.0}, "η_in_HSE06": 0.84}, {"nucleus": "⁶⁹Ga", "count": 1, "place_Å": "4.25 -4.22 -0.08", "from_the_nearest_atom_with_the_most_spin_Å": 3.5, "neighbours": "4 N at 1.93 to 1.96 Å", "spin_on_each_atom": {"HSE06": -0.002, "DD-PBE0": -0.002, "r²SCAN": -0.002, "PBEsol": -0.001, "PBEsol on the mesh": -0.001}, "spin_in_its_sphere_in_HSE06": {"s": -0.001, "p": -0.001}, "isotropic_a_MHz": {"HSE06": -9.5, "DD-PBE0": -10.2, "r²SCAN": -13.1, "PBEsol": -16.0, "PBEsol on the mesh": -15.4}, "axial_b_MHz": {"HSE06": 0.48, "DD-PBE0": 0.48, "r²SCAN": 0.54, "PBEsol": 0.57, "PBEsol on the mesh": 0.55}, "principal_values_in_HSE06_MHz": [-10.1, -9.82, -8.53], "axis_of_b_in_HSE06": "0.86 -0.48 0.19", "quadrupole_coupling_eQVzz/h_MHz": {"HSE06": 3.89, "DD-PBE0": 3.82, "r²SCAN": 3.77, "PBEsol": 3.43, "PBEsol on the mesh": 3.5}, "η_in_HSE06": 0.59}, {"nucleus": "¹⁴N", "count": 1, "place_Å": "2.66 -5.15 -0.72", "from_the_nearest_atom_with_the_most_spin_Å": 2.97, "neighbours": "4 Ga at 1.94 to 1.96 Å", "spin_on_each_atom": {"HSE06": 0.043, "DD-PBE0": 0.046, "r²SCAN": 0.05, "PBEsol": 0.058, "PBEsol on the mesh": 0.06}, "spin_in_its_sphere_in_HSE06": {"s": 0.002, "p": 0.032}, "isotropic_a_MHz": {"HSE06": 4.37, "DD-PBE0": 3.97, "r²SCAN": 5.17, "PBEsol": 2.91, "PBEsol on the mesh": 3.19}, "core's_part_of_a_in_HSE06_MHz": -2.37, "axial_b_MHz": {"HSE06": 2.45, "DD-PBE0": 2.64, "r²SCAN": 2.86, "PBEsol": 3.13, "PBEsol on the mesh": 3.18}, "principal_values_in_HSE06_MHz": [9.28, 1.92, 1.92], "axis_of_b_in_HSE06": "-0.59 0.80 0.06", "quadrupole_coupling_eQVzz/h_MHz": {"HSE06": 0.17, "DD-PBE0": 0.19, "r²SCAN": 0.2, "PBEsol": 0.24, "PBEsol on the mesh": 0.24}, "η_in_HSE06": 0.66}], "agreement_between_methods": {"about": "Each is against HSE06. The overlap is 1 − Σ|s − s′|/Σ(|s| + |s′|) over all atoms, and is 1 where their spins are the same. The counts and the mean are over the shells above that have a principal value of 5 MHz or more in HSE06, and the mean is of the changes' sizes, in the principal value whose axis lies nearest to that of HSE06's largest.", "DD-PBE0": {"overlap_of_the_atoms'_spins": 0.98, "shells_with_the_same_sign_of_a": "6 of 6", "same_strongest_shell": false, "mean_change_in_the_largest_principal_value_percent": 3}, "r²SCAN": {"overlap_of_the_atoms'_spins": 0.95, "shells_with_the_same_sign_of_a": "6 of 6", "same_strongest_shell": true, "mean_change_in_the_largest_principal_value_percent": 14}, "PBEsol": {"overlap_of_the_atoms'_spins": 0.79, "shells_with_the_same_sign_of_a": "6 of 6", "same_strongest_shell": false, "mean_change_in_the_largest_principal_value_percent": 24}}, "host_crystal": {"space_group": "P6_3mc", "primitive_cell_Å": ["3.1839 0.0000 0.0000", "-1.5920 2.7574 0.0000", "0.0000 0.0000 5.1846"], "supercell_matrix": [[3, -1, 1], [-2, -3, 2], [1, -2, -2]], "nearest_image_Å": 12.6}, "run_times": ["a rough start in PBEsol or PBEsol+U, an HSE06 relaxation, and the couplings in HSE06 and then in the three other methods, and in PBEsol on a mesh, in VASP (156 atoms): 5,596 s on 32 vCPUs (Intel Xeon)."]}